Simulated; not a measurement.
{"formula": "YMg3Pd2", "space_group": "Immm", "property": "relaxed structure and formation energy", "method": {"name": "r²SCAN", "program": "dft", "known_error": "On alloys and other crystals with few anions or none in our tests, it missed measured formation enthalpies by 0.05 eV per atom and volumes by 1.5% on average. Its competing phases and elements may have used any of our builds. Put on one zero, their energies agreed within 0.13 meV per atom in nine of ten, but about one magnetic run in fifty ended in another state."}, "notes": ["A learned potential took the relaxation's first steps, and DFT finished it. No distortion of lower symmetry was looked for, except any that an order of spins or orbitals brings, so the crystal may be unstable against one.", "The hull is built from a list of measured and predicted phases of these elements, in the same method. Most of those were relaxed by a learned potential and then loosely by DFT, which in a few left the potential's cell as it was.", "In our tests the cohesive energies of 22 transition metals missed by 0.4 eV per atom on average, and a compound carries its elements' errors in proportion.", "The states at the Fermi level are averaged over about 0.1 eV.", "A label such as Mg1 counts that element's sites, in the structure's order.", "The formation energy is relative to hcp Y (ferromagnetic in r²SCAN, unlike the real metal; the moments lower that metal by about 40 meV per Y atom), hcp Mg and fcc Pd (ferromagnetic in r²SCAN, unlike the real metal; the moments lower that metal by about 10 meV per Pd atom).", "Our list of phases has no other structure of this formula, so none was compared."], "values": {"formation_energy_eV_per_atom": -0.537, "energy_above_hull_meV_per_atom": 71, "cohesive_energy_eV_per_atom": 3.45, "band_gap_eV": 0.0, "states_at_fermi_level_per_eV_per_atom": 0.46, "unenhanced_sommerfeld_coefficient_mJ_per_K2_per_mol_of_atoms": 1.07, "density_g_per_cm3": 5.01, "volume_Å3_per_atom": 20.69, "magnetic_order": "none", "dimensions_of_bonding": 3, "is_polar": false, "nearest_neighbours_Å": {"Mg–Pd": 2.65, "Y–Pd": 2.99}, "neighbours": {"Y": "6 Pd (4 at 2.99 and 2 at 3.05 Å), 6 Mg (2 at 3.29 and 4 at 3.45 Å) and 1 Y at 3.57 Å", "Mg1": "4 Pd (2 at 2.65 and 2 at 3.11 Å) and 5 Mg (1 at 2.88 and 4 at 3.06 Å)", "Mg2": "4 Pd (3 at 2.71 and 1 at 3.30 Å), 4 Mg (2 at 3.06 and 2 at 3.15 Å) and 3 Y (1 at 3.29 and 2 at 3.45 Å)", "Pd1": "4 Mg (2 at 2.65 and 2 at 2.71 Å), 1 Pd at 2.72 Å and 4 Y at 2.99 Å", "Pd2": "8 Mg (4 at 2.71, 2 at 3.11 and 2 at 3.30 Å) and 2 Y at 3.05 Å"}, "lowest_mixture_of_other_formulas": [{"formula": "Mg2Pd", "space_group": "Fd-3m", "share_of_atoms": 0.5, "formation_energy_eV_per_atom": -0.528, "structure_is_from": "the Materials Project"}, {"formula": "YMgPd", "space_group": "P-62m", "share_of_atoms": 0.5, "formation_energy_eV_per_atom": -0.688, "structure_is_from": "the Materials Project"}], "energy_above_that_mixture_meV_per_atom": 71}, "structure": {"cell": {"a": 3.966, "b": 9.131, "c": 13.716}, "sites": [["Y", "4i", 0, 0, 0.13], ["Mg", "4g", 0, 0.3421, 0], ["Mg", "8l", 0, 0.196, 0.3315], ["Pd", "4h", 0, 0.351, 0.5], ["Pd", "4j", 0.5, 0, 0.2991]], "relaxed_in": "r²SCAN", "before_relaxation": {"source": "a calculated one from the Alexandria database", "space_group": "C2/m", "cell": {"a": 16.402, "b": 4.049, "c": 9.093, "beta": 123.22}, "sites": [["Y", "4i", 0.1294, 0, 0.1313], ["Mg", "4i", 0.0032, 0, 0.6614], ["Mg", "4i", 0.3296, 0, 0.131], ["Mg", "4i", 0.3325, 0, 0.5254], ["Pd", "4i", 0.2032, 0, 0.7054], ["Pd", "4i", 0.5, 0, 0.1502]]}}, "notes_on_the_results": {"notes": ["The crystal's relaxation began in space group C2/m with 12 atoms in the primitive cell, and ended within 0.03 Å of the higher symmetry of space group Immm.", "No lower state came from starting with parallel spins."]}, "run_times": {"relaxation_and_ground_state": ["The learned potential PET-MAD, first guess at the structure, which DFT may not use (12 atoms): 13 s on 4 vCPUs (Intel Xeon).", "r²SCAN single point, 4 runs (12 atoms): from 12 s (135 k-points, light settings) to 31 s (40 k-points, spin-polarised) on 4 vCPUs, summing to 82 s.", "r²SCAN single point (12 atoms, 400 k-points): 9 s on 16 vCPUs (AMD EPYC).", "r²SCAN relaxation, 2 runs (12 atoms): 13 s (400 k-points, 4 steps) and 17 s (144 k-points, 7 steps) on 16 vCPUs (AMD EPYC).", "r²SCAN single point with band energies (12 atoms, 216 k-points, bands at 160 k-points): 11 s on 16 vCPUs (AMD EPYC).", "Together these used 20 vCPU-minutes."]}}